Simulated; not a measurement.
{"formula": "NdAl3(BO3)4", "space_group": "C2/c", "property": "phonon spectrum", "method": {"name": "harmonic phonons by finite displacements in r²SCAN", "program": "Our DFT code for the forces and phonopy 4.13 for the interpolation, with our own scripts for the force constants and sums", "known_error": "In our tests of r²SCAN on insulators without moments, the highest optical frequency at Γ, without any longitudinal shift, was typically 1.3% from the measured one (91 crystals) and the entropy at 298 K 1.2% (62), with nine in ten within about 6 and 4%, but one soft polar mode was 30% too low."}, "notes": ["The force constants are from frozen waves at 6 distinct wavevectors, on a superlattice that is at least 11 Å across.", "The LO–TO splitting is from Born charges and ε∞ found by perturbation theory in our DFT code with r²SCAN.", "The optical frequencies at Γ are without the shift of the longitudinal modes.", "The sums over the modes are given whether or not the crystal survives to each temperature, and leave out anharmonicity and thermal expansion.", "The sums also lack the part of the 4f electrons that are held in the core.", "An instability between the calculated wavevectors could be missed, as could a weak one to a uniform strain.", "The Debye temperature is that of a Debye spectrum with the same mean frequency, and can lie far from the usual one, which rests on the sound waves.", "The dispersion's lines are in the reciprocal axes of the conventional cell, and run from Γ up to the wave that doubles the primitive cell. A point with * is interpolated, which is least sure for the lowest branches, and can make a real mode imaginary. At ζ = 0 the longitudinal modes have their shift for that direction. Only the lowest and the highest modes are listed, and … stands for the rest.", "Wavevectors q are in the reciprocal axes of the conventional cell. After ≡ comes the shortest equivalent one.", "Our tests of these vibrations against measurement had no crystal with a partly filled 4f shell in the core.", "The remaining notes are on the crystal's structure and ground state.", "Nd is calculated as trivalent, with its 4f electrons held in the core, so their moment and levels are left out. Its PAW file is pslibrary's, regenerated with an added f projector that was set by agreement with VASP.", "The gap in r²SCAN is usually too narrow, but the 4f levels that are left out, above all Pr's and Tb's, can really lie inside a wide gap, and make the real one narrower still."], "values": {"has_imaginary_modes": false, "highest_frequency_cm-1": 1487, "optical_frequencies_at_gamma_cm-1": [60, 80, 88, 109, 109, 123, 168, 170, 174, 188, 206, 206, 210, 229, 232, 239, 246, 250, 263, 266, 271, 276, 280, 292, 296, 305, 305, 309, 313, 314, 323, 333, 342, 345, 349, 352, 360, 375, 375, 379, 384, 385, 391, 391, 397, 406, 409, 412, 417, 418, 428, 443, 444, 456, 456, 459, 472, 475, 477, 484, 492, 494, 504, 513, 519, 529, 534, 534, 547, 605, 608, 612, 636, 639, 652, 657, 657, 668, 679, 684, 694, 695, 699, 700, 703, 711, 726, 741, 759, 761, 769, 769, 794, 959, 962, 977, 989, 1002, 1008, 1023, 1029, 1232, 1235, 1252, 1258, 1264, 1267, 1278, 1298, 1299, 1300, 1309, 1329, 1370, 1381, 1388, 1410], "highest_longitudinal_frequency_at_gamma_cm-1": 1487, "frequencies_at_zone_boundary_cm-1": {"q = (0, 0, 1/2)": [49, 49, 73, 73, 93, 93, 110, 110, 130, 130, 162, 162, 210, 210, 221, 221, 226, 226, 240, 240, 250, 250, 273, 273, 276, 276, 281, 281, 304, 304, 316, 316, 323, 323, 326, 326, 349, 349, 360, 360, 375, 375, 379, 379, 394, 394, 398, 398, 409, 409, 414, 414, 436, 436, 445, 445, 458, 458, 461, 461, 477, 477, 492, 492, 502, 502, 520, 520, 538, 538, 560, 560, 608, 608, 623, 623, 648, 648, 654, 654, 676, 676, 697, 697, 699, 699, 701, 701, 727, 727, 752, 752, 769, 769, 797, 797, 962, 962, 983, 983, 1005, 1005, 1027, 1027, 1233, 1233, 1255, 1255, 1270, 1270, 1297, 1297, 1299, 1299, 1327, 1327, 1384, 1384, 1411, 1411], "q = (1/2, 1/2, 0)": [72, 81, 91, 98, 133, 135, 135, 168, 176, 182, 183, 190, 202, 207, 223, 229, 235, 247, 248, 252, 264, 268, 276, 277, 281, 289, 295, 298, 310, 311, 315, 318, 325, 329, 331, 333, 340, 343, 345, 353, 355, 362, 372, 381, 390, 393, 399, 402, 407, 414, 415, 418, 431, 435, 440, 448, 453, 455, 456, 462, 474, 478, 487, 490, 490, 498, 502, 514, 517, 520, 535, 545, 614, 623, 630, 634, 640, 643, 644, 653, 684, 688, 689, 691, 696, 700, 701, 712, 715, 740, 741, 758, 762, 771, 775, 800, 968, 970, 986, 989, 1013, 1014, 1020, 1023, 1224, 1229, 1246, 1250, 1262, 1266, 1280, 1282, 1303, 1306, 1340, 1364, 1383, 1385, 1412, 1463], "q = (1/2, 1/2, 1/2)": [74, 79, 90, 97, 121, 131, 146, 165, 172, 186, 188, 191, 194, 209, 219, 231, 238, 243, 251, 254, 260, 266, 278, 279, 282, 282, 294, 302, 308, 313, 315, 320, 321, 324, 332, 333, 340, 345, 354, 355, 366, 370, 373, 374, 381, 392, 399, 406, 407, 412, 415, 420, 425, 440, 444, 446, 451, 456, 460, 472, 476, 480, 486, 488, 491, 493, 495, 500, 517, 527, 536, 540, 610, 626, 630, 631, 639, 642, 646, 655, 682, 688, 690, 694, 698, 700, 703, 708, 721, 724, 753, 759, 761, 772, 781, 791, 963, 977, 984, 988, 1014, 1014, 1021, 1022, 1220, 1234, 1235, 1261, 1264, 1269, 1278, 1282, 1299, 1328, 1329, 1355, 1379, 1385, 1405, 1466], "q = (1, 0, 0) ≡ (0, 1, 0)": [85, 95, 110, 111, 133, 134, 140, 171, 194, 197, 201, 205, 206, 213, 221, 224, 250, 254, 260, 261, 266, 272, 275, 276, 277, 279, 282, 287, 306, 313, 324, 330, 333, 338, 344, 349, 350, 351, 359, 359, 370, 371, 372, 374, 378, 388, 395, 404, 409, 414, 415, 416, 418, 429, 436, 437, 447, 456, 463, 468, 472, 473, 473, 480, 488, 492, 516, 519, 527, 530, 535, 538, 618, 621, 624, 628, 642, 647, 649, 654, 682, 688, 690, 695, 700, 703, 704, 712, 714, 717, 749, 750, 754, 779, 780, 782, 971, 979, 988, 995, 1015, 1020, 1021, 1023, 1200, 1201, 1220, 1244, 1256, 1257, 1265, 1296, 1303, 1331, 1331, 1370, 1399, 1420, 1435, 1463], "q = (1, 0, 1/2) ≡ (0, 1, 1/2)": [94, 94, 110, 110, 131, 131, 155, 155, 197, 197, 200, 200, 212, 212, 229, 229, 247, 247, 250, 250, 268, 268, 273, 273, 282, 282, 300, 300, 313, 313, 315, 315, 341, 341, 344, 344, 351, 351, 362, 362, 367, 367, 376, 376, 391, 391, 395, 395, 413, 413, 423, 423, 427, 427, 434, 434, 436, 436, 444, 444, 475, 475, 478, 478, 496, 496, 524, 524, 528, 528, 540, 540, 615, 615, 626, 626, 647, 647, 655, 655, 685, 685, 687, 687, 698, 698, 713, 713, 716, 716, 748, 748, 765, 765, 783, 783, 975, 975, 991, 991, 1017, 1017, 1023, 1023, 1200, 1200, 1232, 1232, 1256, 1256, 1276, 1276, 1310, 1310, 1372, 1372, 1393, 1393, 1455, 1455]}, "dispersion_cm-1": {"(ζ, 0, 0)": {"ζ = 0": [0, 0, 0, 60, 88, 95, 109, 109, 123, 170, 170, 174, 188, 206, 206, 210, 229, "…", 1340, 1381, 1388, 1410, 1437], "ζ = 1/2*": [79, 87, 103, 104, 120, 124, 141, 149, 158, 167, 174, 205, 206, 215, 225, "…", 1364, 1391, 1397, 1431, 1435], "ζ = 1": [85, 95, 110, 111, 133, 134, 140, 171, 194, 197, 201, 205, 206, 213, 221, "…", 1370, 1399, 1420, 1435, 1463]}, "(0, ζ, 0)": {"ζ = 0": [0, 0, 0, 60, 80, 88, 109, 122, 123, 168, 171, 174, 188, 206, 206, 211, 229, "…", 1359, 1370, 1381, 1388, 1487], "ζ = 1/2*": [67, 78, 92, 102, 108, 113, 116, 144, 184, 184, 196, 200, 204, 213, 216, "…", 1369, 1370, 1405, 1417, 1478], "ζ = 1": [85, 95, 110, 111, 133, 134, 140, 171, 194, 197, 201, 205, 206, 213, 221, "…", 1370, 1399, 1420, 1435, 1463]}, "(0, 0, ζ)": {"ζ = 0": [0, 0, 0, 60, 80, 88, 109, 109, 142, 169, 170, 174, 188, 206, 206, 210, 229, "…", 1329, 1381, 1388, 1410, 1412], "ζ = 1/4*": [31, 35, 61, 64, 82, 88, 105, 112, 135, 148, 156, 192, 194, 209, 211, "…", 1329, 1381, 1387, 1410, 1412], "ζ = 1/2": [49, 49, 73, 73, 93, 93, 110, 110, 130, 130, 162, 162, 209, 209, 221, 221, 226, 226, 240, 240, 250, 250, 273, 273, 276, 276, 281, 281, 304, 304, "…", 1297, 1297, 1299, 1299, 1327, 1327, 1384, 1384, 1411, 1411]}}, "density_of_states": {"bin_width_cm-1": 100, "percent_of_modes": [3, 7, 14, 16, 15, 5, 11, 8, 0, 3, 3, 0, 7, 5, 2]}, "mean_frequency_cm-1": 580, "mean_frequency_by_element_cm-1": {"Nd": 136, "Al": 414, "B": 915, "O": 548}, "debye_temperature_of_the_mean_frequency_K": 1114, "widest_gap_cm-1": 171, "branch_groups": [{"branches": 96, "range_cm-1": [0, 847], "kinetic_energy_percent": {"O": 62, "Al": 19, "B": 13}}, {"branches": 8, "range_cm-1": [959, 1029], "kinetic_energy_percent": {"O": 97}}, {"branches": 16, "range_cm-1": [1200, 1487], "kinetic_energy_percent": {"B": 71, "O": 29}}], "zero_point_energy_meV_per_atom": 108.0, "vibrational_free_energy_meV_per_atom": {"50 K": 108, "100 K": 107, "200 K": 103, "298 K": 93, "600 K": 35, "1000 K": -91}, "vibrational_entropy_J_per_K_mol_atoms": {"50 K": 0.4, "100 K": 2.1, "200 K": 6.9, "298 K": 11.9, "600 K": 24.4, "1000 K": 35.7}, "isochoric_heat_capacity_J_per_K_mol_atoms": {"50 K": 1.1, "100 K": 4.1, "200 K": 10.4, "298 K": 14.6, "600 K": 20.7, "1000 K": 23.1}, "isochoric_specific_heat_at_298_K_J_per_g_K": 0.634, "mean_on_site_force_constant_N_per_m": {"Nd": 235, "Al": 310, "B": 638, "O": 375}, "rms_displacement_along_one_axis_at_298_K_Å": {"Nd": 0.07, "Al": 0.059, "B": 0.063, "O": 0.072}, "rms_displacement_along_one_axis_at_0_K_Å": {"Nd": 0.033, "Al": 0.042, "B": 0.049, "O": 0.052}, "rms_displacement_by_axis_at_298_K_Å": {"Nd": {"a": 0.069, "b": 0.069, "c": 0.073}, "Al": {"a": 0.06, "b": 0.058, "c": 0.061}, "B": {"a": 0.065, "b": 0.059, "c": 0.068}, "O": {"a": 0.074, "b": 0.068, "c": 0.077}}}, "measured": ["Measured on NdAl3(BO3)4 (R32): highest zone-centre phonon 1367 cm⁻¹ (powder, IR absorption in KBr)."], "structure": {"cell": {"a": 7.262, "b": 9.364, "c": 11.132, "beta": 103.38}, "sites": [["Nd", "4e", 0, 0.0374, 0.25], ["Al", "4e", 0, 0.5894, 0.25], ["Al", "8f", 0.0556, 0.2505, 0.5286], ["B", "8f", 0.1929, 0.3151, 0.2221], ["B", "8f", 0.2483, 0.4711, 0.9943], ["O", "8f", 0.0613, 0.2435, 0.1369], ["O", "8f", 0.0956, 0.099, 0.9387], ["O", "8f", 0.0951, 0.3978, 0.9256], ["O", "8f", 0.1602, 0.2628, 0.7053], ["O", "8f", 0.187, 0.4581, 0.2423], ["O", "8f", 0.2494, 0.1191, 0.4963]], "relaxed_in": "r²SCAN", "starting_structure": "a calculated one from the Materials Project"}, "ground_state": {"method": "r²SCAN", "program": "our DFT code", "energy_above_hull_meV_per_atom": 0, "magnetic_order_without_4f_moments": "none"}, "notes_on_the_results": {"notes": ["The zone's boundary is listed only where a wave doubles the cell. The softest mode there has 61% of its kinetic energy on Nd and 25% on O. Nd moves furthest."]}, "run_times": {"this_property": ["Our DFT code, r²SCAN single point (40 atoms, 32 k-points): 39 s on 4 vCPUs (Intel Xeon).", "Our DFT code, r²SCAN single point, 273 runs: from 7 s (40 atoms, 32 k-points) to 73 s (80 atoms, 16 k-points) on 16 vCPUs, summing to 96 min.", "Our DFT code, r²SCAN DFPT permittivity and Born charges with their ground state (40 atoms, 30 k-points): 94 s on 16 vCPUs (AMD EPYC).", "phonopy, phonon spectrum and thermal properties from given force constants (40 atoms): 13 s on 4 vCPUs (AMD EPYC).", "phonopy, phonon density of states from given force constants (40 atoms): 6 s on 4 vCPUs (AMD EPYC).", "phonopy, phonon dispersion from given force constants (40 atoms): 2 s on 4 vCPUs (AMD EPYC).", "Together these used 26 vCPU-hours."]}}